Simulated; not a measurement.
{"formula": "Sc2V2O7", "space_group": "Fd-3m", "property": "surface energy and band edges", "of": {"face": "(1 1 0)", "terminations": ["ScO2 (out of ScVO3), with 2 O at 1.45 Å beneath it as cut", "VO (out of ScVO3), with 2 O at 1.45 Å beneath it as cut"]}, "method": {"name": "r²SCAN+U (U = 1 eV on V) on a slab", "program": "dft"}, "notes": ["The cut shares one plane's atoms unevenly between the two sides, and a face that ends in a whole plane can have very different values.", "The cut breaks 12.0 Sc–O (2.10 to 2.33 Å) and 9.0 V–O (1.91 Å) bonds per nm², for the two new faces together.", "The slab's two sides differ, so its energy and stress are their means, and any pair of numbers is in the order of the terminations.", "With a U, the d or f electrons at a face may have several states, and no other was sought.", "The slab is bare and stoichiometric. A learned potential (PET-OMat) chose its cut.", "The remaining notes are on the crystal's structure and ground state.", "r²SCAN+U can choose the wrong magnetic order, or give one to a crystal that really has none.", "A U can give moments to a compound with one d electron that really has none, as it does the metal SrVO₃, and VO₂, whose ions really pair."], "caution": "Some of these results are doubtful; see the notes after them.", "structure": {"origin_choice": 2, "cell": {"a": 9.694}, "sites": [["Sc", "16c", 0, 0, 0], ["V", "16d", 0.5, 0.5, 0.5], ["O", "8a", 0.125, 0.125, 0.125], ["O", "48f", 0.4128, 0.125, 0.125]], "relaxed_in": "r²SCAN+U (U = 1 eV on V)", "starting_structure": "a calculated one from the Alexandria database", "slab": {"atoms": 110, "thickness_A": 17.1, "surface_cell": {"a": 6.85, "b": 9.69, "gamma": 90.0}}}, "values": {"mean_surface_energy_J_per_m2": null, "ionisation_energy_eV": null, "electron_affinity_eV": null}, "ground_state": {"method": "r²SCAN+U", "program": "dft", "energy_above_hull_meV_per_atom": 56, "magnetic_order": "ferromagnetic"}, "notes_on_the_results": {"notes": ["Those differ slightly, which adds to the error of any difference between the runs, and can by itself fail a check.", "As cut, the slab seems to have an electric field inside, from a polar cut or from charge that passes between its sides, and it wasn't relaxed. Another termination of this face needn't have one. Such a field tilts a slab's levels, and makes its energy depend on its thickness. So its figures are unreliable, and none is given as a value.", "The remaining notes are on the crystal's structure and ground state.", "Another structure of this formula, one from the Materials Project in space group C2/m, lies 38 meV per atom below the crystal.", "The gap depends on the magnetic order: on the k-points of the final runs in r²SCAN+U, an order with opposed spins at +5.1 meV per V has a gap about 0.4 eV wider than the given order's."], "on_the_method": {"known_error": "None applies, since it gives no value."}}, "run_times": {"this_property": ["The learned potential PET-OMat, first guess at the structure, which DFT may not use (22 atoms): 8 s on 4 vCPUs (Intel Xeon).", "The learned potential PET-OMat, screening and relaxations of candidate slabs, 6 runs: from 2.8 min (at most 96 atoms, 1 face) to 13 min (at most 200 atoms, 4 faces) on 16 vCPUs (AMD EPYC), summing to 42 min.", "r²SCAN+U single point, with its SCF unconverged (66 atoms, 25 k-points, spin-polarised, cell with vacuum): 29 min on 16 vCPUs (AMD EPYC).", "r²SCAN+U single point, with its SCF unconverged (66 atoms, 64 k-points, spin-polarised, cell with vacuum): 36 min on 32 vCPUs (AMD EPYC).", "r²SCAN+U single point, 5 runs (spin-polarised, cell with vacuum): from 20 min (66 atoms, 64 k-points) to 2.5 h (110 atoms, 48 k-points) on 32 vCPUs, summing to 5.3 h.", "r²SCAN+U single point, 4 runs (22 atoms, spin-polarised): from 44 s (150 k-points) to 86 s (180 k-points) on 4 vCPUs (AMD EPYC), summing to 3.8 min.", "r²SCAN+U single point, 16 runs (spin-polarised): from 48 s (22 atoms, 160 k-points) to 41 min (176 atoms, 10 k-points, cell with vacuum) on 16 vCPUs, summing to 2.5 h.", "r²SCAN+U single point, 7 runs (spin-polarised, cell with vacuum): from 9.4 min (132 atoms, 40 k-points) to 51 min (176 atoms, 32 k-points) on 32 vCPUs (AMD EPYC), summing to 3.4 h.", "r²SCAN+U single point, out of memory (66 atoms, 64 k-points, spin-polarised, cell with vacuum): 12 s on 16 vCPUs (AMD EPYC).", "r²SCAN+U relaxation in a fixed cell, 9 runs (spin-polarised): from 98 s (22 atoms, 175 k-points, 6 steps) to 29 min (132 atoms, 8 k-points, cell with vacuum, 29 steps) on 16 vCPUs (AMD EPYC), summing to 1.9 h.", "r²SCAN+U relaxation in a fixed cell (132 atoms, 24 k-points, spin-polarised, cell with vacuum, 6 steps): 12 min on 32 vCPUs (AMD EPYC).", "r²SCAN+U single point with band energies, 2 runs (22 atoms, bands at 1 k-point, spin-polarised): 10 s (3×3×3 k-mesh) and 14 s (5×5×5 k-mesh) on 4 vCPUs (AMD EPYC).", "HSE06 single point with band energies (22 atoms, 3×3×3 k-mesh, bands at 1 k-point, spin-polarised): 13 s on 16 vCPUs (AMD EPYC).", "Together these used 392 vCPU-hours.", "These runs were for 8 cuts of its faces together."]}}